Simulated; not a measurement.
{"formula": "Mg3Zn", "space_group": "Cmcm", "property": "orbital make-up of the electronic states", "method": {"name": "r²SCAN, with Löwdin's projections of the states", "program": "our DFT code", "known_error": "In our tests on 61 crystals, our DFT code and VASP agreed within 0.05 eV on a centre and 1 point on a share nine times in ten, but another choice of orbitals often changes a share by 10 to 60% of itself, and typically moves a centre by 0.1 eV, or by 0.3 for an early metal's d and 0.7 for a metal's p."}, "notes": ["Our DFT code projects the states on free atoms' orbitals, made orthogonal by Löwdin's method, and our own script averages over energy, so counts and shares are approximate.", "A shell's centre is the mean energy of the middle 80% of its filled states, over all its element's atoms, and its marks are the means around their 10% and 90% points. Its count includes its share of the bonds, so a formally empty shell has one too.", "In our tests against measurement (in arXiv:1505.05245 and arXiv:2007.11150), r²SCAN put the d states of Zn and Cd 1.6 to 3.2 eV too high.", "Energies are from the Fermi level, and states are counted down to −17 eV. A shell may have gaps between its marks, so its centre is a mean and needn't be a level. Weight in a distant band can pull a mark far out, and the centre too.", "Densities of states are of both spins, and are converged to about 5%, except beside narrow peaks and in dips. Those at the Fermi level are averaged over about 0.1 eV, so beside a steep edge they take in its tail."], "caution": "Some of these results are doubtful; see the notes after them.", "values": {"filled_shells": {"Zn 3d": {"electrons_per_atom": 10.0, "centre_eV": -7.58, "lower_mark_eV": -7.7, "upper_mark_eV": -7.5}}, "states_at_the_fermi_level_per_eV_per_atom": 0.34, "mean_states_per_eV_per_atom_in_ranges_from_the_fermi_level": {"−1.5 to 0 eV": 0.35, "−0.3 to 0 eV": 0.32, "0 to 0.3 eV": 0.31, "0 to 1.5 eV": 0.34}, "shares_at_the_fermi_level_percent": {"the rest": 100}, "states_at_the_fermi_level_per_eV_per_atom_of_its_element": {"Zn 3d": 0.004}}, "structure": {"cell": {"a": 3.219, "b": 10.952, "c": 9.059}, "sites": [["Mg", "4c", 0, 0.0395, 0.25], ["Mg", "8f", 0, 0.3643, 0.0348], ["Zn", "4c", 0, 0.7551, 0.25]], "relaxed_in": "r²SCAN", "starting_structure": "a calculated one from the Open Quantum Materials Database"}, "ground_state": {"method": "r²SCAN", "program": "our DFT code", "energy_above_hull_meV_per_atom": 10, "magnetic_order": "none"}, "notes_on_the_results": {"notes": ["Within 1.5 eV of the Fermi level the density of states, per eV and atom and averaged over about 0.1 eV, is highest (0.43) at the upper end of that range. Within 1.5 eV of the Fermi level it is lowest (0.29) at +0.70 eV.", "The rest of the states lies in shells that aren't named, such as most elements' outer s, or in no orbital, as between the atoms. At the Fermi level it is so large that the named shells are a poor description. Most metals' empty p shells aren't projected on, so their neighbours' counts and shares take in part of that weight.", "The remaining notes are on the crystal's structure and ground state.", "Learned potentials relaxed some other structures of this formula and put them higher, and DFT didn't calculate them, so one may still be lower."]}, "run_times": {"this_property": ["Our DFT code, r²SCAN single point with density of states (8 atoms, 576 k-points, 3,528-point k-mesh for the density of states): 25 s on 16 vCPUs (AMD EPYC)."]}}